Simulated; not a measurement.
{"material": "amorphous SiO₂/largely crystalline HfO₂ with an oxide layer of 50% La and 50% Tm", "family": "dipole layers between amorphous silica and largely crystalline hafnia", "design": {"dopant": "La", "codopant": "Tm", "share": 50}, "added_cations_1e14_per_cm2": {"La": 3.63, "Tm": 3.63}, "method": "Learned potentials made this structure. NEP89 quenched the two films, and PET-MAD relaxed them, and then, with every mass set to 25 u, melted the middle of the stack at 5000 K, held it at 3200 K for 4.5 ps, cooled it to 1400 K in 9 ps and then to 100 K, and relaxed it. r²SCAN in our DFT code at 500 eV (PAW, Γ point, dipole correction) then relaxed it for up to 12 steps, towards 0.12 eV/Å. Atoms tagged 0 stayed where the potentials put them, and those tagged 2 moved as one body. The undoped stacks' and crystalline oxides' values were calculated beforehand in our DFT code, with the same PAW files. A threshold shift is the vacuum step of a blank, which is the same stack with a layer of HfO₂, less this stack's. The learned potential is poor for open 4f shells, so it melted Lu in place of Tm, and only the DFT relaxation tells the two apart. There Tm is trivalent, with its 4f electrons held in the core, so their levels are left out of the gap.", "check_against_measurements": "This method missed its check: for six elements, differences between mean shifts were 0.32 V off, where 0.25 was allowed and predicting no change gives 0.44. That supports a large change's direction, and not its size. The other quantities are unchecked. No measured shift was compared for Tm.", "limits": "There is no silicon channel, gate metal or fixed charge, and the layer was put at the interface by hand. The potentials have no explicit long-range electrostatics. PET-MAD's energies favour large dipoles more than r²SCAN's do, so it probably exaggerates differences between layers. The slab's free faces can set its gap. The melt's height is fixed by an assumed volume for each oxide, which the added thickness mostly repeats.", "note": "This is one small glass. Its step scatters from glass to glass by 0.6 to 1.2 V, depending on the layer, so only the mean of many is a prediction. A state's shares are as our DFT code divides it among the atoms, and another division would give other shares.", "caution": "Some of these results are doubtful; see the notes after them.", "zero_of_the_shifts": "The blank only adds HfO₂ to HfO₂, which should shift nothing, yet its vacuum step lies 0.26 ± 0.05 V from that of the stack with no layer, for an unknown cause. So the zero of these shifts is unsure by about that much, and those from the blank were mostly more negative than the measured ones.", "threshold_shift_of_all_cells_V": {"mean": -0.441, "standard_error": 0.075, "cells": 128, "mean_from_the_stack_with_no_layer": -0.177}, "r2SCAN": {"vacuum_step_hafnia_less_silica_eV": -1.095, "slab_gap_eV": 4.278, "highest_filled_state_shares": {"Si": 0.0, "O": 0.95, "Hf": 0.05, "Tm": 0.0, "La": 0.0}, "lowest_empty_state_shares": {"Si": 0.01, "O": 0.47, "Hf": 0.48, "Tm": 0.03, "La": 0.02}, "threshold_shift_V": -0.837, "largest_force_left_eV_per_angstrom": 0.106, "dopants": {"La": {"effective_coordination_number": 4.9, "oxygen_bond_angstrom": 2.381, "share_of_its_oxygens_on_Si": 0.79, "share_of_its_oxygens_on_Hf": 0.32}, "Tm": {"effective_coordination_number": 5.13, "oxygen_bond_angstrom": 2.202, "share_of_its_oxygens_on_Si": 0.5, "share_of_its_oxygens_on_Hf": 0.55}}, "Si_O_Si_bridges": 37, "oxygens_on_one_Si": 22, "O_O_bonds": 0}, "structure_from_the_learned_potentials": {"cell_angstrom": [10.5, 10.5, 29.0], "elements": "Si O O O O Si Si O O O Si O Si O O Si Si O Si Si O O O O O O O Si O O Si O O O O O O O Si O Si Si O O Si O Si O O O O Si O O O O Si O O O Si O O Si O O Si O O Si Si Si O Hf Hf O O O O O O O O Hf O Hf O O O O O Hf O Hf O Hf O O O O O Hf Hf O O Hf Hf O O O O O Hf Hf O O O O Hf Hf O O O O Hf Hf O O O O Hf Hf O O Hf Hf O Hf Hf O O O Hf O O O Tm O Tm La O O La La O O Tm O O O La O O Tm", "tags": "00000101101101110010101010110010110000110110010101101101111000011010010022122212111111222121212112212111221211122211112212211211122222211221221111111111111111111111", "positions_angstrom": [[2.89, 8.423, 5.654], [7.888, 6.806, 6.002], [8.286, 2.009, 6.98], [9.665, 8.575, 5.506], [4.387, 8.602, 5.078], [9.568, 3.357, 11.517], [6.776, 9.222, 8.535], [4.194, 3.473, 9.6], [0.77, 10.417, 15.357], [8.072, 8.752, 7.671], [1.056, 7.65, 10.988], [9.951, 4.371, 10.305], [1.938, 3.24, 6.721], [7.039, 10.384, 9.621], [7.068, 0.432, 12.311], [9.323, 5.751, 9.749], [1.843, 8.073, 8.195], [3.144, 2.26, 6.241], [5.96, 9.795, 16.718], [1.388, 6.0, 6.195], [10.178, 1.913, 11.09], [4.971, 0.527, 5.488], [3.451, 6.179, 15.937], [1.742, 9.541, 5.296], [9.332, 1.444, 16.496], [8.966, 5.626, 8.19], [10.357, 6.94, 10.13], [10.36, 1.194, 15.241], [0.643, 9.047, 7.654], [0.4, 2.81, 6.416], [0.507, 1.024, 9.925], [2.182, 4.626, 5.958], [7.511, 8.128, 11.91], [5.917, 5.87, 14.889], [7.006, 9.18, 5.243], [5.868, 2.868, 5.933], [1.496, 6.551, 7.727], [10.315, 5.756, 5.898], [4.339, 6.164, 14.525], [6.379, 7.909, 9.437], [8.16, 8.385, 6.077], [6.168, 0.31, 11.0], [4.894, 9.841, 11.181], [10.125, 0.452, 6.026], [8.85, 5.644, 6.566], [2.192, 3.782, 11.096], [0.329, 9.528, 6.116], [2.116, 8.235, 9.789], [4.987, 1.571, 7.992], [2.231, 6.64, 11.584], [0.751, 5.18, 14.908], [9.874, 1.693, 6.998], [10.405, 3.959, 12.859], [5.887, 1.925, 10.504], [2.157, 7.042, 5.218], [7.902, 5.953, 10.489], [6.866, 7.158, 10.805], [3.824, 4.928, 13.585], [0.559, 8.34, 12.326], [5.635, 9.435, 7.408], [4.702, 1.822, 6.4], [6.578, 3.609, 8.294], [3.113, 8.473, 7.271], [10.25, 3.908, 14.52], [0.246, 10.049, 10.39], [1.97, 3.516, 8.306], [2.588, 3.073, 9.737], [10.328, 1.296, 8.482], [8.047, 4.34, 6.102], [5.482, 2.64, 9.086], [7.188, 3.207, 6.824], [5.518, 9.542, 5.795], [3.472, 2.192, 22.094], [10.472, 0.722, 23.487], [3.497, 9.625, 19.754], [6.968, 2.192, 22.099], [5.217, 4.679, 23.864], [5.223, 7.12, 23.915], [8.647, 9.151, 20.108], [5.224, 9.929, 23.86], [9.065, 8.814, 14.233], [5.701, 4.273, 17.938], [0.335, 6.262, 17.757], [5.432, 2.183, 18.268], [6.164, 2.779, 14.116], [8.734, 2.442, 18.207], [10.469, 4.72, 21.907], [10.466, 7.443, 22.102], [10.477, 9.971, 21.903], [0.615, 3.561, 17.724], [1.725, 9.926, 23.858], [4.595, 6.823, 17.738], [3.469, 4.72, 21.908], [7.506, 1.704, 14.977], [10.47, 2.194, 22.101], [8.388, 7.742, 18.174], [3.609, 8.36, 18.273], [3.47, 7.441, 22.104], [8.718, 4.679, 23.862], [7.013, 9.383, 17.979], [6.974, 7.439, 22.096], [3.727, 4.475, 19.804], [0.102, 9.825, 19.607], [2.948, 5.556, 18.307], [1.724, 1.868, 23.91], [3.473, 0.722, 23.485], [6.87, 5.067, 19.598], [8.716, 7.124, 23.922], [6.843, 10.314, 15.426], [8.527, 6.417, 19.747], [2.017, 0.304, 18.978], [3.476, 9.966, 21.904], [6.97, 5.973, 23.491], [8.718, 3.309, 22.389], [8.674, 3.562, 20.224], [4.907, 0.682, 19.687], [7.052, 2.518, 16.796], [3.444, 2.829, 18.395], [6.969, 0.724, 23.49], [8.72, 8.559, 22.387], [5.396, 3.412, 20.243], [1.718, 4.676, 23.863], [8.724, 9.932, 23.855], [5.332, 8.758, 20.312], [1.569, 5.158, 16.899], [1.72, 8.557, 22.386], [5.005, 6.025, 19.795], [1.727, 3.629, 20.256], [8.487, 4.449, 18.031], [5.218, 1.872, 23.917], [5.219, 3.311, 22.389], [5.223, 8.557, 22.388], [1.714, 7.118, 23.916], [6.971, 9.969, 21.906], [10.465, 5.972, 23.492], [6.722, 10.171, 19.9], [10.077, 8.919, 17.906], [1.721, 3.31, 22.387], [3.467, 5.971, 23.494], [0.659, 2.63, 15.01], [8.718, 1.872, 23.916], [6.971, 4.717, 21.908], [1.582, 2.222, 18.856], [6.651, 6.552, 17.986], [5.386, 8.344, 16.301], [8.494, 7.116, 16.266], [10.128, 5.049, 19.644], [8.735, 3.902, 15.022], [7.24, 4.907, 16.37], [6.965, 8.091, 14.307], [7.25, 1.484, 19.113], [10.2, 1.32, 19.192], [5.916, 3.908, 12.287], [0.144, 8.231, 15.537], [5.051, 0.553, 17.106], [2.076, 1.52, 9.882], [1.936, 4.946, 12.699], [4.282, 7.563, 13.683], [1.66, 8.701, 20.308], [8.043, 3.4, 11.909], [9.266, 9.953, 12.18], [5.528, 6.437, 11.396], [9.263, 1.21, 14.003], [4.047, 7.945, 11.613]]}, "structure_after_r2SCAN": {"cell_angstrom": [10.5, 10.5, 29.0], "elements": "Si O O O O Si Si O O O Si O Si O O Si Si O Si Si O O O O O O O Si O O Si O O O O O O O Si O Si Si O O Si O Si O O O O Si O O O O Si O O O Si O O Si O O Si O O Si Si Si O Hf Hf O O O O O O O O Hf O Hf O O O O O Hf O Hf O Hf O O O O O Hf Hf O O Hf Hf O O O O O Hf Hf O O O O Hf Hf O O O O Hf Hf O O O O Hf Hf O O Hf Hf O Hf Hf O O O Hf O O O Tm O Tm La O O La La O O Tm O O O La O O Tm", "tags": "00000101101101110010101010110010110000110110010101101101111000011010010022122212111111222121212112212111221211122211112212211211122222211221221111111111111111111111", "positions_angstrom": [[2.89, 8.423, 5.654], [7.888, 6.806, 6.002], [8.286, 2.009, 6.98], [9.665, 8.575, 5.506], [4.387, 8.602, 5.078], [9.53, 3.356, 11.435], [6.776, 9.222, 8.535], [4.204, 3.504, 9.572], [0.74, 10.556, 15.24], [8.072, 8.752, 7.671], [0.99, 7.742, 10.981], [9.972, 4.399, 10.261], [1.938, 3.24, 6.721], [7.058, 10.371, 9.64], [6.98, 0.462, 12.339], [9.328, 5.78, 9.738], [1.843, 8.073, 8.195], [3.144, 2.26, 6.241], [5.78, 9.959, 16.538], [1.388, 6.0, 6.195], [10.195, 1.921, 11.037], [4.971, 0.527, 5.488], [3.351, 6.306, 15.761], [1.742, 9.541, 5.296], [9.216, 1.554, 16.329], [8.966, 5.626, 8.19], [10.326, 7.009, 10.092], [10.303, 1.311, 15.119], [0.643, 9.047, 7.654], [0.4, 2.81, 6.416], [0.549, 1.026, 9.902], [2.182, 4.626, 5.958], [7.489, 8.194, 11.818], [5.829, 6.041, 14.713], [7.006, 9.18, 5.243], [5.868, 2.868, 5.933], [1.496, 6.551, 7.727], [10.315, 5.756, 5.898], [4.249, 6.287, 14.361], [6.334, 7.902, 9.401], [8.16, 8.385, 6.077], [6.139, 0.338, 10.986], [4.85, 9.894, 11.101], [10.125, 0.452, 6.026], [8.85, 5.644, 6.566], [2.214, 3.793, 11.075], [0.329, 9.528, 6.116], [2.12, 8.266, 9.778], [4.987, 1.571, 7.992], [2.156, 6.712, 11.555], [0.664, 5.307, 14.74], [9.874, 1.693, 6.998], [10.333, 3.982, 12.768], [5.867, 1.93, 10.475], [2.157, 7.042, 5.218], [7.907, 5.971, 10.482], [6.861, 7.172, 10.765], [3.766, 5.006, 13.472], [0.475, 8.384, 12.337], [5.635, 9.435, 7.408], [4.702, 1.822, 6.4], [6.578, 3.609, 8.294], [3.113, 8.473, 7.271], [10.174, 4.008, 14.415], [0.305, 10.04, 10.355], [1.97, 3.516, 8.306], [2.604, 3.078, 9.726], [10.328, 1.296, 8.482], [8.047, 4.34, 6.102], [5.477, 2.65, 9.068], [7.188, 3.207, 6.824], [5.518, 9.542, 5.795], [3.329, 2.378, 21.887], [10.329, 0.907, 23.28], [3.344, 9.797, 19.546], [6.825, 2.377, 21.891], [5.074, 4.865, 23.656], [5.08, 7.306, 23.707], [8.492, 9.318, 19.913], [5.081, 10.114, 23.653], [8.939, 9.043, 14.121], [5.541, 4.421, 17.73], [0.237, 6.442, 17.494], [5.278, 2.338, 18.055], [6.127, 2.997, 14.042], [8.59, 2.602, 18.026], [10.326, 4.905, 21.699], [10.323, 7.629, 21.894], [10.334, 10.156, 21.695], [0.43, 3.771, 17.587], [1.582, 10.112, 23.65], [4.46, 6.991, 17.563], [3.326, 4.906, 21.701], [7.449, 1.814, 14.803], [10.327, 2.38, 21.893], [8.21, 7.916, 17.98], [3.467, 8.529, 18.079], [3.327, 7.626, 21.897], [8.575, 4.865, 23.655], [6.839, 9.554, 17.792], [6.831, 7.625, 21.888], [3.594, 4.636, 19.596], [-0.048, 10.0, 19.409], [2.801, 5.752, 18.146], [1.581, 2.053, 23.703], [3.33, 0.907, 23.278], [6.742, 5.227, 19.395], [8.573, 7.309, 23.714], [6.7, 10.479, 15.278], [8.396, 6.584, 19.54], [1.858, 0.476, 18.791], [3.333, 10.151, 21.696], [6.827, 6.159, 23.284], [8.575, 3.495, 22.182], [8.538, 3.741, 20.028], [4.752, 0.857, 19.481], [6.942, 2.643, 16.613], [3.286, 3.008, 18.164], [6.826, 0.909, 23.282], [8.577, 8.745, 22.179], [5.256, 3.576, 20.038], [1.575, 4.861, 23.655], [8.581, 10.118, 23.647], [5.184, 8.939, 20.108], [1.476, 5.296, 16.718], [1.576, 8.742, 22.179], [4.878, 6.182, 19.598], [1.594, 3.768, 20.059], [8.33, 4.61, 17.846], [5.075, 2.058, 23.709], [5.076, 3.497, 22.182], [5.08, 8.743, 22.18], [1.571, 7.304, 23.709], [6.828, 10.155, 21.698], [10.322, 6.157, 23.285], [6.571, 10.356, 19.703], [9.927, 9.072, 17.729], [1.578, 3.495, 22.179], [3.324, 6.157, 23.286], [0.599, 2.764, 14.956], [8.575, 2.058, 23.709], [6.828, 4.903, 21.7], [1.438, 2.39, 18.64], [6.51, 6.699, 17.786], [5.227, 8.503, 16.114], [8.347, 7.28, 16.084], [9.999, 5.208, 19.413], [8.661, 4.027, 14.896], [7.086, 4.997, 16.16], [6.844, 8.268, 14.174], [7.096, 1.665, 18.939], [10.052, 1.487, 19.003], [5.851, 4.013, 12.173], [0.011, 8.363, 15.416], [4.853, 0.706, 16.91], [2.116, 1.517, 9.858], [1.851, 4.999, 12.64], [4.175, 7.67, 13.507], [1.513, 8.874, 20.105], [7.992, 3.365, 11.756], [9.226, 10.05, 12.08], [5.523, 6.454, 11.358], [9.245, 1.356, 13.85], [3.999, 7.982, 11.43]]}, "notes_on_the_results": {"known_limit": "Where our DFT code holds a lanthanide's 4f shell in the core, it uses pslibrary's PAW files with an added f projector. That projector was set by agreement with VASP, so a repeat in VASP isn't wholly independent. "}, "run_times": ["melt and quench of 2 cells with the learned potential PET-MAD, 64 runs (164 atoms): 2,121 to 5,505 s each on 4 vCPUs (AMD EPYC, Intel Xeon).", "r²SCAN relaxation in our DFT code, 128 runs (164 atoms): 119 to 1,366 s each on 16 vCPUs (AMD EPYC, Intel Xeon).", "HSE06 single point in our DFT code, 4 runs (164 atoms): 464 to 1,400 s each on 16 vCPUs (AMD EPYC, Intel Xeon)."]}